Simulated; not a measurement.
{"formula": "Pr2Ta3O8Se2", "space_group": "Pnnm", "property": "refractive index and optical absorption", "method": {"name": "r²SCAN by independent particles, moved to HSE06's gap, without excitons, local fields, phonons or spin–orbit coupling", "program": "our DFT code", "known_error": "We have no test with 4f electrons held in the core, and in our tests on 54 other crystals with direct gaps over 1.2 eV, it missed the refractive index measured below the gap by 3% on average."}, "notes": ["The 4f electrons of Pr are held in the core, so every transition from or to them is missing, and the real crystal can absorb light below these onsets.", "The onsets share the error of HSE06's gap. In our tests on six semiconductors with 4f electrons in the core, HSE06's gap was narrower than the measured one, mostly an edge of absorption, by 0.35 eV on average and by up to 0.6.", "The remaining notes are on the crystal's structure and ground state.", "Pr is calculated as trivalent, with its 4f electrons held in the core, so their moment and levels are left out. Its PAW file is pslibrary's, regenerated with an added f projector that was set by agreement with VASP.", "Pr's filled 4f level can really lie above the anions' bands, and narrow the gap greatly.", "The gap in r²SCAN is typically 20 to 30% too narrow, by our tests.", "The ground state's values with spin–orbit coupling are our DFT code's without it, plus the changes that VASP finds in r²SCAN, since our DFT code can't add it with our PAW files that hold 4f electrons in the core."], "caution": "Some of these results are doubtful; see the notes after them.", "structure": {"cell": {"a": 9.93, "b": 11.933, "c": 7.636}, "sites": [["Pr", "4g", 0.2087, 0.3426, 0], ["Pr", "4g", 0.2735, 0.8506, 0], ["Ta", "4e", 0, 0, 0.2861], ["Ta", "8h", 0.136, 0.5833, 0.2497], ["O", "4g", 0.1345, 0.5517, 0], ["O", "4g", 0.3502, 0.0496, 0], ["O", "8h", 0.0559, 0.3977, 0.2546], ["O", "8h", 0.1971, 0.9761, 0.265], ["O", "8h", 0.2124, 0.7233, 0.248], ["Se", "4g", 0.0232, 0.1386, 0], ["Se", "4g", 0.481, 0.6636, 0]], "relaxed_in": "r²SCAN", "starting_structure": "a calculated one from the Materials Project"}, "values": {"refractive_index_at_long_wavelengths": 2.41, "electronic_permittivity": 5.79, "refractive_index_at_589_nm": 2.56, "refractive_index_at_589_nm_by_polarisation": {"along a": 2.4, "along b": 2.49, "along c": 2.78}, "birefringence_at_long_wavelengths": 0.215, "birefringence_at_589_nm": 0.386, "abbe_number": null, "onset_of_direct_absorption_at_1_per_μm_eV": 2.36, "onset_above_band_gap_eV": 0.36, "onset_of_direct_absorption_at_10_per_μm_eV": 3.16, "direct_absorption_at_589_nm_per_μm": 0.43, "efficiency_of_an_ideal_solar_cell_0.5_μm_thick_by_direct_absorption_percent": 13.2}, "ground_state": {"method": "r²SCAN", "program": "our DFT code", "energy_above_hull_meV_per_atom": 0, "magnetic_order_without_4f_moments": "none"}, "notes_on_the_results": {"notes": ["Every transition is moved up by 0.67 eV, which makes the least direct gap 2.02 eV, as in HSE06. The band gap in HSE06 is 2.00 eV, and without phonons nothing is absorbed between the two.", "The transition across r²SCAN's least direct gap, at Γ, is forbidden or nearly so: its Kane energy 2|p|²/m is under 0.01 eV. The first transition at that point whose mean Kane energy is 1 eV or more lies 1.22 eV higher.", "Direct absorption that is under 1 per μm, but can still matter in a thick piece, begins at the least direct gap of 2.02 eV.", "Some polarisation reaches 1 per μm at 2.26 eV, and at 2.82 eV all of them do, a spread of 0.56 eV. By axis, it is first reached at 2.82 eV along a, 2.26 eV along b and 2.35 eV along c. In between, the strongest absorption falls back to 1.1 per μm, at 2.64 eV.", "Up to 9 eV, the mean ε₂, smoothed by 0.1 eV, has peaks of 4.6 at 3.3 eV and 9.2 at 6.8 eV.", "Light of 589 nm lies above the direct gap, so the index there is the real part of a complex one, which we haven't tested and which can change fast with the wavelength. The mean index rises by 0.1249 from 656 to 486 nm, for an Abbe number of 12.5, which doesn't count, since the crystal absorbs at or near those wavelengths.", "Sunlight (AM1.5G) offers 14.6 mA/cm² above the band gap of 2.00 eV, of which a film 500 nm thick on a mirror, with no reflection at its front, absorbs 8.5. With only the radiative loss of a perfect absorber with that gap, a film's efficiency would be 13.2%."]}, "run_times": {"this_property": ["Our DFT code, HSE06 single point with band energies (60 atoms, 12 k-points, bands at 7 k-points): 9.1 h on 32 vCPUs (Intel Xeon).", "Our DFT code, r²SCAN single point with independent-particle optics (60 atoms, 24 k-points, 570 bands, k·p interpolation between the k-points): 1.9 min on 16 vCPUs (AMD EPYC).", "Our DFT code, r²SCAN single point with independent-particle optics (60 atoms, 24 k-points, 1 k-point for the optics, 177 empty bands): 52 s on 16 vCPUs (AMD EPYC).", "Together these used 292 vCPU-hours."]}}